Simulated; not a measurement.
{"formula": "V3OF11", "space_group": "Pc", "property": "altermagnetism and spin splitting", "method": {"name": "r²SCAN+U+rVV10 (U = 1 eV on V)", "program": "dft", "known_error": "Its classing of a given order agreed with a second analysis for all 137 antiferromagnets in our tests, and r²SCAN overstated the largest splitting by 40% in the one metal that we set against photoemission (Yang et al., arXiv:2405.12575)."}, "notes": ["These values belong to the calculated collinear order, which may well not be the real one, and another order would have others.", "In the calculated order, spins are opposed in all of the V2–V2 pairs at 3.64 Å and in all of the V3–V3 pairs at 3.64 Å. An element's sites are numbered as they come in the structure. The real crystal's pattern can be another.", "The remaining notes are on the crystal's structure and ground state.", "In our tests on five chlorides and bromides, the gap in r²SCAN with a U was up to 1.5 eV too narrow. We have tested no fluoride, whose gap may be several eV too narrow.", "r²SCAN+U+rVV10 can choose the wrong magnetic order, or give one to a crystal that really has none.", "A U can give moments to a compound with one d electron that really has none, as it does the metal SrVO₃, and VO₂, whose ions really pair."], "values": {"is_altermagnet": true, "largest_spin_moment_within_a_sphere_μB": 0.75, "wave_type": "d", "mean_splitting_in_the_top_1_eV_of_filled_states_eV": 0.014, "mean_splitting_in_the_bottom_1_eV_of_empty_states_eV": 0.006, "largest_splitting_in_those_filled_states_eV": 0.036, "is_clearly_below_other_sorts_of_order": false, "best_other_order_less_best_altermagnet_meV_per_magnetic_atom": null}, "structure": {"cell": {"a": 13.87, "b": 4.945, "c": 5.35, "beta": 98.39}, "sites": [["V", "2a", 0, 0.2336, 0], ["V", "2a", 0.3307, 0.2502, 0.5925], ["V", "2a", 0.6643, 0.25, 0.2593], ["O", "2a", 0.0308, 0.0612, 0.2543], ["F", "2a", 0.1101, 0.3669, 0.9379], ["F", "2a", 0.2131, 0.1273, 0.5716], ["F", "2a", 0.2955, 0.4397, 0.2774], ["F", "2a", 0.3654, 0.0604, 0.9069], ["F", "2a", 0.448, 0.3742, 0.6117], ["F", "2a", 0.5467, 0.1265, 0.2379], ["F", "2a", 0.6296, 0.4397, 0.944], ["F", "2a", 0.699, 0.0607, 0.5737], ["F", "2a", 0.7818, 0.372, 0.2781], ["F", "2a", 0.8819, 0.1265, 0.8973], ["F", "2a", 0.9608, 0.4548, 0.6182]], "relaxed_in": "r²SCAN+U+rVV10 (U = 1 eV on V)", "starting_structure": "a calculated one from the Materials Project"}, "ground_state": {"method": "r²SCAN+U+rVV10", "program": "dft", "energy_above_hull_meV_per_atom": 2, "magnetic_order": "antiferromagnetic"}, "notes_on_the_results": {"notes": ["It is an altermagnet, of d-wave type. No translation or inversion takes one spin's atoms to the other's, but a glide reflection does. So the two spins' bands are split, with a sign that changes across two surfaces through Γ. Of the orders that were searched, the best that isn't an altermagnet came out no higher than it. That compares the best order of each sort on the structure and k-points of the search's rougher runs, and so leaves out what each gains by relaxing. The two oppose about the same shares of the near pairs of spins, so a list of orders by those shares may show them as one. An order that alternates from cell to cell is no altermagnet. For each of the 7 distinct ways to double the cell, the one that is most like this order was also run, with no atom moved from this order's own relaxed structure. The lowest of those, which alternates across the (100) planes, lies within 0.5 meV per magnetic atom of it, which is too close to rank.", "The splittings leave out spin–orbit coupling, and are between each band and the same band of the other spin at its k-point. A mean splitting is over a mesh of 251 k-points that is skewed to keep off the planes where symmetry allows no splitting. The largest splitting found in the top 1 eV of the filled states is 0.036 eV, between −0.19 and −0.15 eV from the valence top, at a point near k = (0.54, 0.25, −0.21). Bands are paired in order of energy, which understates a splitting where they cross. Here k is in the reciprocal axes of the conventional cell."]}, "run_times": {"this_property": ["r²SCAN+U+rVV10 single point with band energies (30 atoms, 112 k-points, bands at 125 k-points, spin-polarised): 2.9 min on 16 vCPUs (AMD EPYC).", "r²SCAN+U+rVV10 single point, 8 runs (spin-polarised): from 36 s (30 atoms, 64 k-points) to 3.2 min (60 atoms, 32 k-points) on 16 vCPUs, summing to 12 min.", "Together these used 3.9 vCPU-hours."]}}